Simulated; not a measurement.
{"title": "On bare CaO(100), one Ca atom takes 2 Cl and then 2 CO", "sort": "ligand addition", "process": "A model of a step in thermal atomic layer etching. Materials and reagents are varied systematically, so this pair needn't be a known or workable etch.", "surface": "bare CaO(100). The reacting atom is one of the top Ca atoms, chosen for its low coordination. It starts with 5 O as neighbours.", "notation": "Each energy is that of its equation's right side less the left, so it's negative where energy is released. What isn't in square brackets is a gas.", "series": [{"series": "On oxides, a metal atom takes 2 Cl and then 2 CO", "what_changes": "the surface", "here": "bare CaO(100)"}, {"series": "On the (100) face of a rock-salt oxide, a metal atom takes 2 Cl and then 2 CO", "what_changes": "the compound", "here": "CaO"}, {"series": "On bare CaO(100), one Ca atom takes 2 Cl and then 2 of a neutral base", "what_changes": "the ligand", "here": "CO"}, {"series": "On bare CaO(100), one Ca atom takes 2 Cl and then one CO after another", "what_changes": "their number", "here": 2}], "method": {"slab": "The slab was cut from the crystal, at r²SCAN+rVV10's lattice, as a stoichiometric and nonpolar one whose ending the learned potential PET-MAD chose. Both its sides were relaxed in r²SCAN+rVV10 before its lowest atoms were held. For this record DFT relaxed all but the 24 held atoms of the slab's 96 (Ca₄₈O₄₈), in a periodic cell of 12.19 by 12.19 Å at 67° (1.37 nm²) that is 27.5 Å high.", "dft": "Plane-wave PAW DFT in our DFT code, with a cutoff of 570 eV (around which the plane waves fade out), the Γ point alone, Gaussian smearing of 0.02 eV and a dipole correction. Each gas is one molecule in a box, at the same cutoff. Structures were converged on r²SCAN+rVV10's own forces, to 0.03 eV/Å unless a doubt says otherwise, by our optimiser, in which a learned potential only chooses the next point. Each energy is then a single point with a search for lower electronic states, magnetic ones included. The values in HSE06-D3(BJ), rev-vdW-DF2, RPBE and ωB97M-V are such single points on r²SCAN+rVV10's structures, and not those methods' own minima or saddles. RPBE has no dispersion term, so can put a state that dispersion binds, as it does a large adsorbed molecule, far too high.", "search": "Each changed surface was searched with the potential PET-MAD-S 1.6, learned from r²SCAN without spin, with D3(BJ) added, in 480 relaxations from random starts, short hot dynamics, ligands placed anew, hops of anions and hops of protons. Only forms in which every ligand is whole and bonded to the reacting atom, and no other metal atom has moved by over 1.6 Å, were counted. Those counts include a deeper search, from new starts and with more moves of anions, for the surface without its Ca atom and with 2 H in its place. The vacancy was also searched without the limit on moves, which gained 0.1 eV at most. Molecules' shapes and spins were searched with the learned potential OrbMol-v2. DFT relaxed the lowest one or few of each, and its own lowest is given. A lower form may exist.", "crystal": "The bulk crystal is CaO in the space group Fm-3m, relaxed in r²SCAN+rVV10, with a 8×8×8 mesh of k-points."}, "known_errors": ["This sort of step hasn't been checked against measurements on surfaces.", "A search with twice the effort and another seed led DFT to a form of one of the changed surfaces over 0.1 eV lower in 11 of 46 repeated cases (by up to 1.33 eV). Those repeats were made without any deeper search. On halides, slabs with 1.5 to 2.1 times the atoms changed 12 cases' energies by 0.076 eV on average (2.1% of their mean size), and by at most 0.22. VASP, on the same structures and where it found the same total moments, changed 26 cases' energies by 0.035 eV on average (1.3% of their mean size), and by at most 0.18. A finer k-mesh changed 24 cases' energies by 0.007 eV on average (0.2% of their mean size), and by at most 0.08.", "With two or more ligands on the atom, one search alone can miss a far lower form. ", "Molecules and crystals passed our check of the changes between like cases, against measured or tabulated enthalpies, which include the vibrations that these energies lack. r²SCAN+rVV10's mean errors, with their shares of the enthalpies' mean size, were 0.17 eV (5%) for 19 sublimations of halides, 0.10 eV (9%) for 13 gaseous dimers and adducts, 0.31 eV (33%) for 9 gas reactions that each exchange two to four F for Cl (half of it from InF₃ alone) and 0.33 eV (35%) for 4 reactions that form gaseous acetylacetonates. In the first two groups its values mostly lie above the enthalpies. On r²SCAN+rVV10's structures the four shares were 4, 8, 50 and 52% in HSE06-D3(BJ); 11, 10, 39 and 46% in rev-vdW-DF2; 43, 42, 41 and 53% in RPBE; 4, 5, 35 and 24% in ωB97M-V.", "Energies are electronic ones, extrapolated to no smearing, with no zero-point, thermal or entropy terms and no spin–orbit coupling. They hold for this slab and coverage, and the slab's size wasn't varied for this case.", "These are differences between minima. No barrier was calculated, nor any decomposition of the ligands, and each gas is the one written molecule, though some would condense or form larger ones."], "values": [{"quantity": "energy of the whole removal from this site", "definition": "[the starting surface] + 2 HCl + 2 CO → [the surface without its Ca atom and with 2 H in its place] + CaCl₂(CO)₂", "eV": {"r²SCAN+rVV10": -0.7, "HSE06-D3(BJ)": -0.47, "rev-vdW-DF2": -0.57, "RPBE": -0.87, "ωB97M-V": -0.5}, "agreement": "The 4 methods with dispersion agree on the sign, and span 0.23 eV, or 33% of r²SCAN+rVV10's value. RPBE, without dispersion, has the same sign as r²SCAN+rVV10."}, {"quantity": "energy of the whole removal from the bulk crystal", "definition": "[one Ca atom's share of the bulk crystal] + 2 HCl + 2 CO → CaCl₂(CO)₂ + H₂O", "eV": {"r²SCAN+rVV10": 0.1, "HSE06-D3(BJ)": 0.26, "rev-vdW-DF2": 0.11, "RPBE": -0.49, "ωB97M-V": 0.22}, "agreement": "The 4 methods with dispersion agree on the sign, and span 0.16 eV. RPBE, without dispersion, has the opposite sign to r²SCAN+rVV10."}], "notes": ["DFT gave no minimum for the Ca atom with 2 Cl and 1 CO on it. As it relaxed the proposed forms, a ligand was no longer bonded to the reacting atom. So the values that need it aren't given.", "In 144 relaxations, from the site as it was prepared, the potential found no minimum for the Ca atom with 2 Cl and 2 CO on it, or for a state on the way to it. Most often a ligand was no longer bonded to the reacting atom. So the values that need it aren't given."], "states": {"about": "All of these are r²SCAN+rVV10's, unless a key names another method. An atom's number is its place in the cell, and a bonded neighbour is any atom within about 1.3 times the sum of the covalent radii. A slab's gap and edges are those of the whole thin slab at its k-points, surface states and underside included, so they aren't the material's own. Where a molecule has no bound empty level, its LUMO is a state of its box. The dipole is the whole cell's, and is positive where its positive end is on top. Numbers differ from state to state. Positions are those of the reacting atom, its ligands and their bonded neighbours, or of the atoms around a vacancy, with the vacuum along +z.", "each": [{"state": "the starting surface", "formula": "Ca₄₈O₄₈", "bonded_neighbours_Å": {"Ca41": "O55 2.35, O77 2.39, O81 2.39, O76 2.39, O79 2.39"}, "bonds_that_tie_it_to_the_surface_Å": {"Ca41": [2.35, 2.39, 2.39, 2.39, 2.39]}, "bader_charges_e": {"Ca41": 1.54}, "gap_eV": {"r²SCAN+rVV10": 3.33, "HSE06-D3(BJ)": 4.01}, "band_edges_from_the_vacuum_eV": {"r²SCAN+rVV10": {"highest_filled": -4.25, "lowest_empty": -0.92}, "HSE06-D3(BJ)": {"highest_filled": -4.85, "lowest_empty": -0.83}}, "dipole_e_Å": 0.01, "positions_Å": "Ca41 8.44 5.63 13.12; O55 8.44 5.63 10.77; O76 10.78 5.16 13.09; O77 8.91 7.97 13.09; O79 7.97 3.28 13.09; O81 6.09 6.09 13.09"}, {"state": "CO", "formula": "CO", "bader_charges_e": {"C1": 1.21}}, {"state": "the surface without its Ca atom and with 2 H in its place", "formula": "Ca₄₇H₂O₄₈", "other_starts_relaxed_by_dft_lie_higher_by_eV": [0.13, 0.38], "bonded_neighbours_Å": {"H96": "O75 0.97", "H97": "O80 0.97", "O75": "H96 0.97, Ca38 2.39, Ca21 2.46, Ca40 2.49, Ca41 2.49", "O80": "H97 0.97, Ca44 2.39, Ca30 2.46, Ca45 2.49, Ca43 2.49", "O54": "Ca22 2.27, Ca30 2.33, Ca21 2.33, Ca20 2.35, Ca24 2.35", "O76": "Ca39 2.24, Ca20 2.30, Ca43 2.32, Ca40 2.32", "O78": "Ca42 2.24, Ca24 2.30, Ca41 2.32, Ca45 2.32"}, "gap_eV": {"r²SCAN+rVV10": 3.33, "HSE06-D3(BJ)": 4.01}, "dipole_e_Å": 0.01, "positions_Å": "O54 8.44 5.63 10.60; O75 10.83 5.14 13.19; O76 8.94 8.16 13.10; O78 7.93 3.09 13.10; O80 6.04 6.11 13.19; H96 9.90 5.32 13.38; H97 6.97 5.93 13.38"}, {"state": "CaCl₂(CO)₂", "formula": "CaC₂O₂Cl₂", "bonded_neighbours_Å": {"Ca1": "Cl3 2.46, Cl2 2.50, C4 2.68, C6 2.68"}, "bader_charges_e": {"Ca1": 1.6, "Cl2": -0.75, "Cl3": -0.82, "C4": 1.15, "C6": 1.15}, "homo_lumo_gap_eV": {"r²SCAN+rVV10": 3.35, "HSE06-D3(BJ)": 4.43}, "positions_Å": "Ca1 8.31 7.05 8.86; Cl2 10.49 6.98 7.63; Cl3 6.34 6.08 9.98; C4 9.98 8.54 10.32; O5 10.87 9.08 10.75; C6 8.11 8.88 6.91; O7 8.29 9.55 6.03"}, {"state": "HCl", "formula": "HCl", "bonded_neighbours_Å": {"H1": "Cl2 1.28"}, "bader_charges_e": {"H1": 0.29, "Cl2": -0.29}}, {"state": "H₂O", "formula": "H₂O", "bonded_neighbours_Å": {"H1": "O2 0.96"}, "bader_charges_e": {"H1": 0.57, "O2": -1.14}}]}, "run_times": ["r²SCAN+rVV10 relaxation in our DFT code, with the learned potential PET-MAD choosing the steps, 8 runs (96 to 102 atoms): 32 to 78 s each on 16 vCPUs (AMD EPYC).", "r²SCAN+rVV10 single point in our DFT code, with a search for lower electronic states, 8 runs (96 to 102 atoms): 50 to 105 s each on 16 vCPUs (AMD EPYC, Intel Xeon).", "search for low forms with the learned potential PET-MAD and D3(BJ), 20 runs (96 to 124 atoms): 563 to 3,334 s each on 16 vCPUs (AMD EPYC, Intel Xeon).", "search for low forms with the learned potential PET-MAD and D3(BJ) (96 atoms): 1,881 s on 32 vCPUs (AMD EPYC).", "rev-vdW-DF2 single point in our DFT code, with a search for lower electronic states, 3 runs (96 to 97 atoms): 40 to 46 s each on 16 vCPUs (AMD EPYC).", "RPBE single point in our DFT code, with a search for lower electronic states, 3 runs (96 to 97 atoms): 28 to 37 s each on 16 vCPUs (AMD EPYC).", "HSE06-D3(BJ) single point in our DFT code, with a search for lower electronic states, 3 runs (96 to 97 atoms): 18 to 23 s each on one H200.", "ωB97M-V single point in our DFT code, with a search for lower electronic states, 2 runs (96 to 97 atoms): 26 s each on one H200.", "search for a molecule's low forms with the learned potential OrbMol-v2, 4 runs (2 to 7 atoms): 7 to 26 s each on 8 vCPUs (AMD EPYC).", "r²SCAN+rVV10 relaxation of a molecule in our DFT code, with the learned potential OrbMol-v2 choosing the steps, 4 runs (2 to 7 atoms): 11 to 30 s each on 16 vCPUs (AMD EPYC).", "r²SCAN+rVV10 single point of a molecule in our DFT code, with a search for lower electronic states, 4 runs (2 to 7 atoms): 32 to 46 s each on 8 vCPUs (AMD EPYC).", "rev-vdW-DF2 single point of a molecule in our DFT code, with a search for lower electronic states, 4 runs (2 to 7 atoms): 18 to 53 s each on 8 vCPUs (AMD EPYC, Intel Xeon 6975P-C).", "RPBE single point of a molecule in our DFT code, with a search for lower electronic states, 4 runs (2 to 7 atoms): 9 to 28 s each on 8 vCPUs (AMD EPYC, Intel Xeon 6975P-C).", "HSE06-D3(BJ) single point of a molecule in our DFT code, with a search for lower electronic states, 3 runs (2 to 3 atoms): 17 to 20 s each on 8 vCPUs (AMD EPYC).", "ωB97M-V single point of a molecule in our DFT code, with a search for lower electronic states, 3 runs (2 to 3 atoms): 60 to 92 s each on 8 vCPUs (AMD EPYC).", "ωB97M-V single point in our DFT code, with a search for lower electronic states (97 atoms): 29 s on one H100.", "HSE06-D3(BJ) single point of a molecule in our DFT code, with a search for lower electronic states (7 atoms): 10 s on one H100.", "ωB97M-V single point of a molecule in our DFT code, with a search for lower electronic states (7 atoms): 16 s on one H100.", "r²SCAN+rVV10 single point of the bulk crystal in our DFT code, with a search for lower electronic states (2 atoms): 4 s on 16 vCPUs (AMD EPYC).", "rev-vdW-DF2 single point of the bulk crystal in our DFT code, with a search for lower electronic states (2 atoms): 3 s on 16 vCPUs (AMD EPYC).", "RPBE single point of the bulk crystal in our DFT code, with a search for lower electronic states (2 atoms): 3 s on 16 vCPUs (AMD EPYC).", "HSE06-D3(BJ) single point of the bulk crystal in our DFT code, with a search for lower electronic states (2 atoms): 15 s on one H200.", "ωB97M-V single point of the bulk crystal in our DFT code, with a search for lower electronic states (2 atoms): 13 s on one H200."]}